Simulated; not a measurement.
{"formula": "La5Ga", "space_group": "C2/m", "property": "relaxed structure and formation energy", "method": {"name": "r²SCAN", "program": "dft", "known_error": "On alloys and other crystals with few anions or none in our tests, it missed measured formation enthalpies by 0.05 eV per atom and volumes by 1.5% on average. Its competing phases and elements may have used any of our builds. Put on one zero, their energies agreed within 0.13 meV per atom in nine of ten, but about one magnetic run in fifty ended in another state."}, "notes": ["The hull is built from a list of measured and predicted phases of these elements, in the same method. Most of those were relaxed by a learned potential and then loosely by DFT, which in a few left the potential's cell as it was.", "The states at the Fermi level are averaged over about 0.1 eV.", "A label such as La1 counts that element's sites, in the structure's order.", "The formation energy is relative to double hcp La and α-Ga."], "caution": "Some of these results are doubtful; see the notes after them.", "values": {"formation_energy_eV_per_atom": -0.195, "energy_above_hull_meV_per_atom": 58, "cohesive_energy_eV_per_atom": 3.94, "band_gap_eV": 0.0, "states_at_fermi_level_per_eV_per_atom": 1.07, "unenhanced_sommerfeld_coefficient_mJ_per_K2_per_mol_of_atoms": 2.52, "density_g_per_cm3": 6.13, "volume_Å3_per_atom": 34.5, "magnetic_order": "ferromagnetic", "kind_of_order_is_decided_in_this_method": false, "net_moment_μB_per_formula_unit": 0.3, "dimensions_of_bonding": 3, "is_polar": false, "nearest_neighbours_Å": {"La–Ga": 3.2, "La–La": 3.55}, "neighbours": {"La1": "12 La at 3.62 to 4.02 Å", "La2": "2 Ga at 3.27 Å and 11 La at 3.55 to 4.08 Å", "La3": "2 Ga at 3.20 Å (75° apart) and 10 La at 3.55 to 3.91 Å", "Ga": "8 La (4 at 3.20 and 4 at 3.27 Å) [cube]"}, "shortest_distances_of_other_pairs_Å": {"Ga–Ga": 3.91}, "energy_above_that_mixture_meV_per_atom": 58}, "structure": {"cell": {"a": 12.78, "b": 3.91, "c": 8.962, "beta": 112.44}, "sites": [["La", "2a", 0, 0, 0], ["La", "4i", 0.3394, 0, 0.2103], ["La", "4i", 0.3602, 0, 0.6385], ["Ga", "2c", 0, 0, 0.5]], "relaxed_in": "r²SCAN", "before_relaxation": {"source": "a calculated one from the Alexandria database", "space_group": "C2/m", "cell": {"a": 12.606, "b": 3.873, "c": 9.002, "beta": 112.34}, "sites": [["La", "2a", 0, 0, 0], ["La", "4i", 0.3375, 0, 0.206], ["La", "4i", 0.3586, 0, 0.6395], ["Ga", "2c", 0, 0, 0.5]]}}, "notes_on_the_results": {"notes": ["DFT reaches this structure both by itself and after a learned potential has taken the relaxation's first steps. No distortion of lower symmetry was looked for, except any that an order of spins or orbitals brings, so the crystal may be unstable against one.", "Another structure of this formula, one from Alexandria in space group Cm, lies 8 meV per atom below the crystal. That structure has a formation energy of −0.203 eV per atom and 34.7 Å³ per atom, and is listed with 6 atoms in its primitive cell. On its own mesh of k-points, that structure's gap is zero in r²SCAN.", "The magnetic order is undecided, since the lowest states are too close to rank with confidence. DFT often gives a metal weak moments that the real one lacks, so this one's may not be real."]}, "run_times": {"relaxation_and_ground_state": ["The learned potential PET-MAD, first guess at the structure, which DFT may not use (6 atoms): 13 s on 4 vCPUs (Intel Xeon).", "r²SCAN single point, 17 runs: from 16 s (6 atoms, 180 k-points, light settings) to 5.0 min (12 atoms, 270 k-points, spin-polarised) on 4 vCPUs, summing to 34 min.", "r²SCAN relaxation (6 atoms, 225 k-points, spin-polarised, 8 steps): 6 s on one H100 GPU.", "r²SCAN relaxation (6 atoms, 225 k-points, spin-polarised, 4 steps): 48 s on 4 vCPUs (AMD EPYC 9R45).", "r²SCAN relaxation (6 atoms, 100 k-points, spin-polarised, 5 steps): 20 s on 16 vCPUs (Intel Xeon 6975P-C).", "r²SCAN single point with band energies (6 atoms, 540 k-points, bands at 320 k-points, spin-polarised): 3.9 min on 4 vCPUs (Intel Xeon Platinum 8259CL).", "Together these used 2.6 vCPU-hours and 6 s of an H100."]}}